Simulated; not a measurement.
{"formula": "TaI2Cl3", "space_group": "P-1", "property": "point defect", "of": {"defect": "Ta vacancy"}, "method": {"name": "r²SCAN+rVV10 supercell at one k-point, searched from several starting structures in PBEsol, corrected for its size, and set against HSE06's band edges", "program": "VASP 6.6.1, with our DFT code for the band edges and the permittivity, and pydefect 0.10.1 for the correction"}, "notes": ["Charges from +1 to −5 were calculated, in a supercell of 48 atoms whose images lie 12.0 Å apart. There, at one mean-value k-point, away from Γ, VASP relaxed 68 defect structures with PBEsol, and then, with r²SCAN+rVV10, the best at each charge that the defect held. A relaxation stops, often at its first step in the second functional, once it is predicted to gain under 4 meV more in the first or 8 meV in the second, and that gain is counted. One that runs out of steps may have up to 50 meV left. The size correction (after Kumagai and Oba) uses a static permittivity of 4.9 to 8.1 by axis.", "The remaining notes are on the crystal's structure and ground state.", "With spin–orbit coupling a gap in r²SCAN+rVV10 is usually too narrow, so it needn't be nearer the real one than the gap without."], "caution": "Some of these results are doubtful; see the notes after them.", "values": {"stable_charges": null, "transition_levels": null, "formation_energy_with_fermi_level_at_valence_band_top_eV": null, "formation_energy_with_fermi_level_in_mid_gap_eV": null}, "structure": {"cell": {"a": 6.223, "b": 6.971, "c": 10.429, "alpha": 109.41, "beta": 91.84, "gamma": 112.48}, "sites": [["Ta", "2i", 0.1092, 0.2384, 0.2195], ["I", "2i", 0.2911, 0.1741, 0.9622], ["I", "2i", 0.4962, 0.6072, 0.3456], ["Cl", "2i", 0.0983, 0.783, 0.6057], ["Cl", "2i", 0.0779, 0.5803, 0.8567], ["Cl", "2i", 0.2706, 0.0045, 0.2522]], "relaxed_in": "r²SCAN+rVV10", "starting_structure": "a calculated one from the Open Quantum Materials Database"}, "ground_state": {"method": "r²SCAN+rVV10", "program": "our DFT code", "energy_above_hull_meV_per_atom": 15, "magnetic_order": "none"}, "notes_on_the_results": {"notes": ["The band edges are HSE06's, by our DFT code, 2.4 eV apart. Aligned by the mean electrostatic potential, HSE06's valence-band top lies 0.35 eV below r²SCAN+rVV10's, and its conduction-band bottom 0.25 eV above r²SCAN+rVV10's, whose gap is 1.85 eV with the supercell's settings. These values leave out spin–orbit coupling, which narrows the ground state's gap by 0.23 eV. Unless it is said below, a deep level stays put while those edges move, so its depth changes by that edge's shift.", "The defect's levels aren't settled, since at a charge of +1 the whole cell rearranged. Started from the same rearrangement, the perfect supercell gains nothing that matters in PBEsol, so the rearrangement is the defect's own, and reaches too far for this cell.", "The study goes on without counting those runs of the defect, so none of the numbers below is settled. As the Fermi level rises through the gap, the defect's charge goes from +1 to 0, then −1. (+1/0) isn't settled: it comes out 0.21 eV above the valence-band top and 2.24 eV below the conduction-band bottom, but would move towards the trapped hole's level by as much as that one is too deep. The crossing (+1/−1) doesn't depend on that, and lies 0.74 eV above the valence-band top. (0/−1) lies 1.27 eV above the valence-band top and 1.18 eV below the conduction-band bottom: its hole traps itself on a single I (one with 1 Ta neighbour). That comes from the closed shell's own orbital, counted from the band edge, which avoids the self-interaction that spreads such a carrier. This level moves with that edge, so HSE06's shift is no part of its depth.", "At a charge of −1, one I atom nearby moves 2.4 Å, into the empty site, and then has 3 Cl at 2.50 Å and 1 I at 2.96 Å. At a charge of +1, one I atom nearby moves 3.1 Å, into the empty site, and then has 3 Cl at 2.38 to 2.71 Å and 1 I at 3.26 Å, and 7 atoms have between them formed 4 Cl–I bonds of 2.38 to 2.71 Å and 2 I–I bonds of 2.88 to 3.26 Å. At a charge of 0 the defect has the trapped hole. 50% of its orbital is on one I, with 37% in all on two more I nearby. The first I's bond to Ta, of 2.70 Å, lengthens by 0.20 Å.", "Formation energy, not settled: 4.97 eV with the Fermi level in mid-gap (4.76 eV at the valence-band top and 3.79 eV at the conduction-band bottom), with a chemical potential, counted from the element at 0 K, of −1.59 eV for Ta, in equilibrium with solid TaCl₅ from the Materials Project, solid TaI₅ from the Materials Project and solid TaI₂Cl₂ from the Materials Project. By these energies the crystal can't form from Cl₂ and I₂ at 1000 K and 1 bar (−1.20 eV for Cl and −1.06 eV for I), so, of the growths that its competing phases allow, the one that needs the least of those gases is taken, whether or not it is the best. These energies put the crystal 15 meV per atom above its competing phases of other formulas, which is within the functional's error, so it is taken as level with them, which narrows the chemical potentials' range or fixes them.", "At a charge of 0 the defect can capture an electron from the conduction-band bottom, which frees 1.18 eV. Its luminescence isn't settled, since its levels aren't, so these numbers are only for information. The atoms then move, by 7.7 amu^½ Å in mass-weighted distance, and give 0.56 eV to phonons, so the emission peaks at 0.62 eV. Of that relaxation, 0.12 eV is the correction for the cell's size, mostly for the ions' polarisation beyond it. The motion and its forces are only those within the cell. By the forces that set off that motion, the phonons' mean energy is 14 meV, and so the Huang–Rhys factor is 40. That makes the band 0.21 eV wide at half its height in the cold, and 0.41 eV at 300 K. The two states' parabolas cross 0.17 eV up, which is the classical barrier to capture without light. Any error in HSE06's gap passes into these energies.", "At a charge of +1, 0, −1 and −3 at least one starting structure didn't settle, or rearranged the whole cell, and is left out. At a charge of −3 or above, the vacancy's holes can bond the anions around it in many ways. So further starting structures brought those anions together, or moved one towards the empty site. The most promising new structures, if any, were also relaxed in r²SCAN+rVV10, and count where it finds them clearly lower. A still lower one isn't ruled out.", "These further numbers aren't settled. Another state at a charge of +1 isn't counted, since the whole cell rearranged. If it is counted, then by r²SCAN+rVV10's own states, at +1, 0, −1, −2, −3 and −5, without the trapped one, (+1/0) lies 0.72 eV above the valence-band top.", "At a charge of −1 and +1 it has in effect become I on Ta's site beside a vacancy of I. No barrier to that change was calculated, so a plain vacancy may persist, with other levels. Only the nearest neighbours are listed, so longer bonds may be left out.", "The remaining notes are on the crystal's structure and ground state.", "The crystal's relaxation moved far from the starting structure.", "In our tests on crystals of molecules, so narrow a gap in r²SCAN+rVV10 was typically 25 to 40% narrower than HSE06's."], "on_the_method": {"known_error": "This sort of defect wasn't checked systematically, but donors' levels deeper than 0.1 eV were 0.4 eV from measured ones on average, and anion vacancies' 0.6 eV; formation energies were 0.5 eV off for Schottky and Frenkel pairs, nearly all in halides, and a like calculation of neutral oxygen vacancies was 0.8 eV off."}}, "run_times": {"this_property": ["Our DFT code, r²SCAN single point (12 atoms, 24 k-points): 11 s on 4 vCPUs (Intel Xeon).", "Our DFT code, r²SCAN single point (12 atoms, 120 k-points): 15 s on 16 vCPUs (Intel Xeon).", "Our DFT code, r²SCAN single point with band energies, 2 runs (12 atoms, 24 k-points): 10 s (bands at 38 k-points) and 11 s (bands at 77 k-points) on 16 vCPUs (Intel Xeon).", "Our DFT code, r²SCAN single point with band energies, 2 runs (12 atoms): 17 s (24 k-points, bands at 15 k-points) and 36 s (60 k-points, bands at 4 k-points) on 4 vCPUs (Intel Xeon).", "Our DFT code, HSE06 single point with band energies (12 atoms, 24 k-points, bands at 3 k-points): 4.4 min on 16 vCPUs (Intel Xeon).", "Our DFT code, r²SCAN DFPT Γ-point phonons, permittivity and Born charges with their ground state (12 atoms, 48 k-points, further k-points of its own for the field's response): 78 s on 16 vCPUs (Intel Xeon).", "pydefect, finite-size charge corrections, 81 runs: 1 to 3 s each on 4 vCPUs, summing to 3.1 min.", "Its runs, timed or not, include those on the perfect crystal, and any on an element, but not those behind its hull of competing phases."]}}